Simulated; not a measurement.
{"formula": "AgIn(SO4)2", "space_group": "C2/m", "property": "point defect", "of": {"defect": "interstitial Ag"}, "method": {"name": "DD-RSH-CAM supercell at one k-point, with the atoms held where r²SCAN left them after a search in PBEsol, and corrected for its size", "program": "VASP 6.6.1, with our DFT code for the band gap and the permittivities, and pydefect 0.10.1 for the correction"}, "notes": ["Charges from +3 to −1 were calculated, in a supercell of 96 atoms whose images lie 11.1 Å apart. There, at one mean-value k-point, away from Γ, VASP relaxed ten defect structures with PBEsol, and then, with r²SCAN, the best at each charge that the defect held. A relaxation stops, often at its first step in the second functional, once it is predicted to gain under 4 meV more in the first or 8 meV in the second, and that gain is counted. One that runs out of steps may have up to 50 meV left. The size correction (after Kumagai and Oba) uses a static permittivity of 5.7 to 12.8 by axis.", "VASP then ran DD-RSH-CAM on four of the defect's structures and on the perfect cell, with the atoms held. Those are the states that were stable in r²SCAN or might become so, with any other spin that lay lowest in PBEsol but that neither of the two could hold, and the hybrid hasn't tested any other charge. The valence-band top is the perfect cell's highest level, moved by r²SCAN's step from its k-point to the true top, and the gap of 7.1 eV is DD-RSH-CAM's by our DFT code. DD-RSH-CAM's share of exact exchange falls from 100% at short range to 36% at long range, which is the inverse of the crystal's electronic permittivity, and is half way between at 0.3 Å.", "Where Ag has a partly filled d or f shell, its levels are less sure, since its structures and spins come from semilocal functionals, and a hybrid too can misplace such a shell.", "Only its likeliest places were calculated, so a lower one may have been missed. Only the nearest neighbours are listed, so longer bonds may be left out.", "In our tests on nine oxides of Zn, Cd or main-group metals, DD-RSH-CAM's gap was always wider than the measured one, by 0.7 eV on average. So this gap may be too wide, and levels may lie nearer one edge or both than is given.", "The remaining notes are on the crystal's structure and ground state.", "r²SCAN puts Cu's and Ag's filled d levels too high, so such a compound's gap is typically 0.8 to 1.5 eV too narrow, and can close."], "caution": "Some of these results are doubtful; see the notes after them.", "values": {"host_band_gap_eV": 7.08, "stable_charges": [1, -1], "transition_levels": [{"charges": "+1/-1", "above_valence_band_eV": 5.27, "below_conduction_band_eV": 1.81}]}, "structure": {"cell": {"a": 8.226, "b": 5.336, "c": 7.407, "beta": 89.82}, "sites": [["Ag", "2a", 0, 0, 0], ["In", "2c", 0, 0, 0.5], ["S", "4i", 0.359, 0, 0.2761], ["O", "4i", 0.2519, 0, 0.4375], ["O", "4i", 0.2747, 0, 0.1057], ["O", "8j", 0.0336, 0.2733, 0.711]], "relaxed_in": "r²SCAN", "starting_structure": "a calculated one, made by putting other elements into a structure from the Materials Project or the Crystallography Open Database and relaxing it with the learned potential PET-OMat"}, "ground_state": {"method": "r²SCAN", "program": "our DFT code", "energy_above_hull_meV_per_atom": 4, "magnetic_order": "none"}, "notes_on_the_results": {"notes": ["As the Fermi level rises through the gap, the defect's charge goes from +1 to −1. (+1/−1) lies 5.27 eV above the valence-band top and 1.81 eV below the conduction-band bottom. It takes more than one electron at once (negative U), and there the charge 0 lies 0.83 eV higher.", "Counting from the valence-band top, the study from r²SCAN's energies, in HSE06's gap of 4.3 eV, has (+1/−1) at 3.03 eV. That puts (+1/−1) 1.28 eV below HSE06's conduction-band bottom.", "At a charge of +1, it has 7 O at 2.25 to 2.73 Å. At a charge of −1, it has 2 O at 2.25 to 2.67 Å, 1 Ag at 2.67 Å and 1 In at 2.69 Å, and 2 O atoms have moved 2.6 Å off their sites.", "At a charge of −1, DD-RSH-CAM leaves a force of 3.2 eV/Å, net of any in the perfect cell, on an atom, so that state might gain up to some tenths of an eV by relaxing."], "on_the_method": {"known_error": "This sort of defect wasn't checked systematically, but donors' levels deeper than 0.1 eV were 0.4 eV from measured ones on average, and anion vacancies' 0.2 eV."}}, "run_times": {"this_property": ["Our DFT code, r²SCAN DFPT permittivity and Born charges with their ground state (12 atoms, 63 k-points, further k-points of its own for the field's response): 13 s on 16 vCPUs (AMD EPYC).", "Our DFT code, RPA@r²SCAN dielectric matrix at one q-point with its ground state (12 atoms, 4 k-points, 678 empty bands, 150 eV screening cutoff): 19 s on 16 vCPUs (Intel Xeon).", "Our DFT code, DD-RSH-CAM single point (12 atoms, 63 k-points): 63 s on 16 vCPUs (Intel Xeon).", "Our DFT code, DD-RSH-CAM's screened stand-in single point with band energies (12 atoms, 63 k-points, bands at 2 k-points): 64 s on 16 vCPUs (Intel Xeon).", "Our DFT code, r²SCAN single point (12 atoms, 63 k-points): 12 s on 4 vCPUs (Intel Xeon).", "Our DFT code, HSE06 single point with band energies (12 atoms, 63 k-points, bands at 2 k-points): 64 s on 16 vCPUs (Intel Xeon).", "Our DFT code, r²SCAN single point with band energies (12 atoms, 147 k-points, bands at 4 k-points): 20 s on 4 vCPUs (Intel Xeon).", "Our DFT code, r²SCAN DFPT Γ-point phonons, permittivity and Born charges with their ground state (12 atoms, 63 k-points, further k-points of its own for the field's response): 27 s on 16 vCPUs (AMD EPYC).", "pydefect, finite-size charge corrections, 17 runs: 2 to 3 s each on 4 vCPUs (AMD EPYC), summing to 48 s.", "Its runs, timed or not, include those on the perfect crystal, and the semilocal search for the defect's structures."]}}